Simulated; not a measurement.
{"formula": "ZnTi(BO3)2", "space_group": "P2_1/c", "property": "point defect", "of": {"defect": "Be on B's site"}, "method": {"name": "HSE06 supercell at one k-point, with the atoms held where r²SCAN left them after a search in PBEsol, and corrected for its size", "program": "VASP 6.6.1, with our DFT code for the band gap and the permittivities, and pydefect 0.10.1 for the correction", "known_error": "Only two deep acceptors' levels were checked, which were 0.06 and 0.13 eV deeper than measured; it binds localised holes less deeply than our study in r²SCAN, by up to 2 eV in the widest gaps."}, "notes": ["Charges from +1 to −1 were calculated, in a supercell of 120 atoms whose images lie 10.5 Å apart. There, at one mean-value k-point, away from Γ, VASP relaxed nine defect structures with PBEsol, and then, with r²SCAN, the best at each charge that the defect held. A relaxation stops, often at its first step in the second functional, once it is predicted to gain under 4 meV more in the first or 8 meV in the second, and that gain is counted. One that runs out of steps may have up to 50 meV left. The size correction (after Kumagai and Oba) uses a static permittivity of 17 to 26 by axis.", "This Be has no valence electron left to give once the defect's charge is −1, so at +1 the further holes are on the host's atoms. Only the nearest neighbours are listed, so longer bonds may be left out.", "In such a compound of Ti, HSE06's gap may be too wide as well as too narrow, and the levels' depths err with it.", "The remaining notes are on the crystal's structure and ground state.", "In a wide-gap oxide of Ti, V, Nb, Ta, Mo or W, the gap in r²SCAN is typically 0 to 15% below the measured edge of absorption, by our tests."], "caution": "Some of these results are doubtful; see the notes after them.", "values": {"host_band_gap_eV": 4.38, "stable_charges": [1, -1], "transition_levels": [{"charges": "+1/-1", "above_valence_band_eV": 0.94, "below_conduction_band_eV": 3.45}]}, "structure": {"cell": {"a": 4.433, "b": 5.65, "c": 8.614, "beta": 119.54}, "sites": [["Zn", "2a", 0, 0, 0], ["Ti", "2d", 0.5, 0, 0.5], ["B", "4e", 0.2483, 0.1294, 0.7472], ["O", "4e", 0.0642, 0.6735, 0.904], ["O", "4e", 0.2742, 0.1959, 0.9081], ["O", "4e", 0.4766, 0.5385, 0.7628]], "relaxed_in": "r²SCAN", "starting_structure": "a calculated one from the Open Quantum Materials Database"}, "ground_state": {"method": "r²SCAN", "program": "our DFT code", "energy_above_hull_meV_per_atom": 72, "magnetic_order": "none"}, "notes_on_the_results": {"notes": ["VASP then ran HSE06 on three of the defect's structures and on the perfect cell, with the atoms held. Those are the states that were stable in r²SCAN or might become so, and the hybrid hasn't tested any other charge. The valence-band top is the perfect cell's highest level, moved by r²SCAN's step from its k-point to the true top, and the gap of 4.4 eV is HSE06's by our DFT code.", "As the Fermi level rises through the gap, the defect's charge goes from +1 to −1. (+1/−1) lies 0.94 eV above the valence-band top and 3.45 eV below the conduction-band bottom. It takes more than one electron at once (negative U), and there the charge 0 lies 0.14 eV higher.", "Counting from the valence-band top, the study from r²SCAN's energies, in the same gap, has (+1/0) unsettled at 0.67 eV; (0/−1) at 1.03 eV. That study's energy at a charge of 0 isn't plain r²SCAN's, whose self-interaction tends to spread a carrier. The trapped hole's energy is taken from its orbital, as calculated in the same structure without that carrier.", "At a charge of −1, it has 3 O at 1.53 Å, where B had 3 O at 1.38 Å. At a charge of +1, it has 4 O at 1.51 to 1.63 Å, where B had 3 O at 1.38 Å, and lies 0.7 Å off the site, and one O atom has moved 0.8 Å off its site, and two O have formed a bond of 1.51 Å.", "With self-interaction taken out, the study in r²SCAN traps a hole 1.03 eV from the valence-band top, at a charge of 0. Methods can differ by half an eV or more on such a carrier, even on one structure."]}, "run_times": {"this_property": ["Our DFT code, r²SCAN single point (20 atoms, 48 k-points): 5 s on 4 vCPUs (AMD EPYC).", "Our DFT code, HSE06 single point with band energies (20 atoms, 36 k-points, bands at 5 k-points): 2.6 min on 16 vCPUs (Intel Xeon).", "Our DFT code, r²SCAN single point with band energies (20 atoms, 96 k-points, bands at 4 k-points): 15 s on 4 vCPUs (Intel Xeon).", "Our DFT code, r²SCAN DFPT Γ-point phonons, permittivity and Born charges with their ground state (20 atoms, 48 k-points, further k-points of its own for the field's response): 46 s on 16 vCPUs (Intel Xeon).", "pydefect, finite-size charge corrections, 17 runs: 2 to 4 s each on 4 vCPUs (AMD EPYC), summing to 42 s.", "Its runs, timed or not, include those on the perfect crystal, and the semilocal search for the defect's structures."]}}